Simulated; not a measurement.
{"film": "amorphous InGaZnO₄ (cooled at 270 K/ps)", "defect": "one added O", "series": "Added O atoms in amorphous InGaZnO₄ (cooled at 270 K/ps), from site to site", "method": "Plane-wave PAW DFT in our DFT code, at the one k-point (¼, ¼, ¼) and at the film's own fixed lattice. r²SCAN found the structures, with the middle of a smooth cutoff at 330 eV in the searches and then at 540 eV. HSE06, DD-PBE0 and HISS are single points at those structures, at 510 eV. DD-PBE0 has 1/ε∞ = 0.279 of exact exchange, by the film's calculated ε∞, and HISS is a double range-separated hybrid. An even number of electrons was relaxed without spin, and then tested for a lower magnetic state in r²SCAN, but in the hybrids only at a peroxide's saddles with a narrow gap. \"HSE06, relaxed\" is no single point, but has each structure converged again in HSE06. At each charge DFT relaxed starting structures about the site. Where a first round of those gave a form of the wanted sort, with an even number of electrons, a learned potential proposed more. The lowest form of that sort was taken, which needn't be the lowest in the cell. Where hops were searched, it then settled, step by step, into any lower minimum that it reaches with its charge kept, either over less than 0.2 eV or, if that minimum is no hop away, by a way no higher than its lowest hop. The film wasn't annealed about it. At −2 the added O is an oxide ion like the rest, and is taken to be the one that is left over when all O are matched to the perfect film's sites by the least movement. At 0 two O are bonded, as a peroxide. The first starts lay within about 3.5 Å of the chosen O, and were followed wherever they relaxed to. The charge −1, which has one hole within 4.2 Å of the added O, was searched from their forms. A single hole counts as trapped if two atoms have at least 0.45 of its spin in r²SCAN, by Hirshfeld's moments. r²SCAN tends to spread a hole, and to distort the film too little about it. It may find none where a hybrid would, and the hybrids' single points may bind one too weakly. That, or a missed form, would make the correlation energy U too low. So a hole was also relaxed in HSE06 directly, with the metals pushed back from one O near the defect, and the spin set there. It began from r²SCAN's lowest minimum, or from the form with no hole, and r²SCAN's starts may include its result. In \"HSE06, relaxed\", levels and comparisons between sites take the lower of the two forms, unless that hole went over 4.2 Å away. Where it's over 0.1 eV the lower, those comparisons leave out the other methods' values that involve this charge, as a film's means always do. They leave out those values in every method where HSE06's hole didn't stay at the defect, and r²SCAN's lies over 0.2 eV above one that spread or went elsewhere. A formation energy has the Fermi level at the same method's conduction edge, counts O from ½O₂ at rest, and has Kumagai and Oba's correction for a charge's images. A level (q/q′) is the Fermi level at which those charges' lowest forms tie. Unless they say otherwise, levels are counted from the same method's conduction edge in the perfect cell, with its atoms at rest, so a positive one is in the band. The valence edge is that cell's highest filled level, and a level under it means that the holes would rather be in the band. Two charges' forms may lie at different places, and what is calculated from both then includes the energy of that move. The edges are from a 2×2×2 mesh through Γ. Electrons that spread over more than a quarter of the atoms are the band's, and give no value. Atoms' charges and spins, lengths and harmonic wavenumbers are r²SCAN's, the last with all but the defect's own atoms held. A free energy adds the ideal gases, those atoms' modes and an O₂'s spin states, less the chosen O's three modes for each O of the film that those atoms include or replace, and no other change in the film's vibrations or edges. To see whether the glass itself had relaxed, each of r²SCAN's forms was undone and relaxed, which can miss a gain. A form one hop away wasn't, and may include one. It's the end of a hop that was recorded, and others may end lower. In, Ga and Zn count as bonded to O, F or N within 2.65, 2.35 and 2.5 Å, and to Cl within 0.35 more. Two anions are bonded within 2.1 Å, or 2.3 with Cl. A metal's count of O leaves out an added O₂. Its bond to O is broken or made if it passes that length by 0.15 Å on both sides. Coordinates are in Å from the middle of the defect's anions, or from the O that has most of a lone hole, as are a form's distances to the chosen site and to other forms. The film's change leaves out any atom that is added or taken out, with its bonds.", "film's_making": "The film is modelled by 8 cubic, periodic and stoichiometric cells of 168 atoms, with no surface and no hydrogen of their own. A learned potential cooled each from a melt, at 270 K/ps from 1,900 to 700 K, at no pressure. r²SCAN relaxed the cells to zero pressure, though a cube keeps a shear stress of about 1 GPa, and aged them: it put a vacancy (neutral, and +2) or a proton at each O, or a hydride beside each metal atom, relaxed, undid that and relaxed again, and kept any form that was over 0.04 eV lower with no O–O or metal–metal bond. A wider search can still find lower ones. A sputtered or ALD film isn't made so, and its structure may differ.", "known_errors": "At 30 sites of ten such defects in three compositions, r²SCAN's search was repeated with up to twice the starts and other random shakes. Of their 55 forms, 51 kept their energy within 0.05 eV. The other four differed by 0.3 to 0.5 eV (20 to 35% of r²SCAN's mean gap), two each way, so a search can miss a lower form. In cells four times as large, relaxed again in r²SCAN at the lower cutoff and with no new search, 55 formation energies moved by 0.13 eV, and 39 levels by 0.12 (root mean squares; both about 9% of that gap). Those of charged added O, of two holes and of two trapped electrons moved by up to 0.5. At the same structures, 16 r²SCAN levels differed in VASP by 0.04 eV, and 47 formation energies by 0.08 (root mean squares; 3 and 6% of that gap). From each method's conduction edge, 27 two-electron levels of added O, and of N, F or Cl in an O's place, lay on average 0.60 eV higher in r²SCAN than in the RPA with G₀W₀'s edge, and 0.42 higher in HSE06 (20 and 14% of G₀W₀'s gap). DD-PBE0's and HISS's differed from the RPA's by 2 and 4% of it (root mean squares).", "lab_check": "No energy or level of this defect in an amorphous film was compared with a measurement, so those and their trends with composition are unchecked. We found no sound measured energy of a peroxide of In, Ga or Zn. In crystals, the enthalpies of making Li₂O₂, SrO₂ and BaO₂ from their metals' oxides and O₂ were compared with measured ones, at 298 K and with r²SCAN's harmonic modes. HSE06's were too high by 0.29 eV for each added O (a root mean square; 49% of their size), which misses our bar of 0.2 eV, DD-PBE0's by 49%, HISS's by 41% and r²SCAN's by 27%. HSE06's changes between metals were off by 17% of the measured changes, within our bar of 50%. HSE06's gap of amorphous InGaZnO₄ is 21% under measured ones, and DD-PBE0's and HISS's are 8 to 9% over.", "cell": {"atoms": "In24 Ga24 Zn24 O96", "side_Å": 13.06, "film's_density_g/cm³": 5.75}, "site": "cell 1, site 146, an O that was chosen at random, apart from its cell's others", "cell's_gap_eV": {"r²SCAN": 1.52, "HSE06": 2.63, "DD-PBE0": 3.61, "HISS": 3.57, "HSE06, relaxed": 2.67}, "calculated_static_permittivity_in_the_correction": 12.3, "charges": [{"charge": "0", "starting_structures": "45", "it_is": "a peroxide ion", "bonds": ["O–O at 1.481 Å"], "its_anions": [{"atom": "O", "its_metals_(and_how_many_O_each_has)": "Zn at 1.91 Å (4 O), Zn at 1.98 Å (4 O)", "Bader_charge_e": -0.7}, {"atom": "O", "its_metals_(and_how_many_O_each_has)": "Ga at 1.91 Å (4 O), Zn at 2.16 Å (4 O)", "Bader_charge_e": -0.7}], "from_the_chosen_site_Å": 3.02, "film's_change": {"furthest_move": "O by 0.61 Å", "move_over_0.5_Å": "1 O", "bonds_broken": "1 Ga–O"}, "atoms_within_3.5_Å_xyz": "O 0.11 0.29 0.67; O -0.11 -0.29 -0.67; Ga -1.86 0.31 -1.17; Zn 1.87 -0.09 1.34; Zn -1.47 1.11 1.53; Zn 1.20 0.73 -2.05; O -2.87 0.39 0.29; O 1.46 2.33 -1.07; O 1.87 -2.13 1.22; O -1.51 1.93 -1.95; O -1.11 2.96 1.14; O -1.81 -0.57 -2.78", "its_own_atoms'_wavenumbers_cm⁻¹": [886, 584, 493, 286, 258, 139], "highest_filled_Kohn–Sham_level,_where_it's_over_the_valence_edge_and_lies_at_the_defect,_from_the_conduction_edge_eV": {"r²SCAN": -1.2, "HSE06": -2.44, "DD-PBE0": -3.45, "HSE06, relaxed": -2.34}, "formation_energy_eV": {"r²SCAN": 0.49, "HSE06": 0.6, "DD-PBE0": 0.59, "HISS": 0.49, "HSE06, relaxed": 0.59}, "to_add_for_a_free_energy_eV": {"against": "0.2 bar of O₂"}}, {"charge": "−1", "starting_structures": "9, of which 1 spread the hole over many atoms", "its_anions": [{"atom": "O", "its_metals_(and_how_many_O_each_has)": "Ga at 1.79 Å (4 O), Ga at 1.85 Å (5 O), In at 2.28 Å (6 O)", "Bader_charge_e": -1.3}], "atoms_with_at_least_0.1_of_the_hole's_spin": [{"atom": "O", "its_metals_(and_how_many_O_each_has)": "Ga at 1.98 Å (5 O), Zn at 2.03 Å (4 O), Zn at 2.07 Å (4 O)", "Bader_charge_e": -0.89, "spin": 0.68, "is_the_defect's_own_atom": false}, {"atom": "O", "its_metals_(and_how_many_O_each_has)": "Ga at 1.79 Å (4 O), Zn at 1.92 Å (4 O), Zn at 1.94 Å (4 O)", "Bader_charge_e": -1.24, "spin": 0.1, "from_the_first_Å": 2.83, "is_the_defect's_own_atom": false}], "from_the_chosen_site_Å": 3.74, "film's_change": {"furthest_move": "O by 1.11 Å", "move_over_0.5_Å": "3 O, 1 Zn and 1 Ga", "bonds_broken": "2 Ga–O and 2 Zn–O", "bonds_made": "3 Zn–O"}, "atoms_within_3.5_Å_xyz": "O 0.00 0.00 0.00; Ga 0.02 1.74 0.42; Ga -0.40 -0.69 -1.67; In -0.90 -1.66 1.28; O -1.33 -2.07 -0.73; O 0.22 0.94 -2.61; O 1.26 2.14 1.71; O 1.26 -1.49 -2.30; O 1.10 -2.78 0.67; O -1.49 2.44 1.24; O -2.31 -0.30 2.09; O 0.53 2.98 -0.88; O 0.28 -1.14 2.96; Zn 1.93 -1.78 2.06; Zn 2.30 -2.39 -0.82", "formation_energy_eV": {"r²SCAN": -0.29, "HSE06": -0.02, "DD-PBE0": -0.48, "HISS": -0.66, "HSE06, relaxed": -0.09}, "of_which_the_images'_correction_in_r²SCAN_eV": 0.09, "the_hole_as_it_relaxed_in_HSE06_directly,_with_that_method's_lengths_and_spins": {"its_anions": [{"atom": "O", "its_metals_(and_how_many_O_each_has)": "Ga at 1.78 Å (4 O), Ga at 1.84 Å (5 O), In at 2.28 Å (6 O)"}], "atoms_with_at_least_0.1_of_the_hole's_spin": [{"atom": "O", "its_metals_(and_how_many_O_each_has)": "Ga at 2.00 Å (5 O), Zn at 2.09 Å (4 O), Zn at 2.15 Å (4 O)", "spin": 0.84, "is_the_defect's_own_atom": false}], "from_the_chosen_site_Å": 3.76, "from_the_other_charges'_forms_Å": {"0": 2.4, "−2": 0.1}, "film's_change": {"furthest_move": "O by 1.08 Å", "move_over_0.5_Å": "3 O, 1 Ga and 1 Zn", "bonds_broken": "2 Ga–O and 2 Zn–O", "bonds_made": "3 Zn–O"}, "formation_energy_eV": {"HSE06, relaxed": -0.09}}}, {"charge": "−2", "starting_structures": "39", "it_is": "an oxide ion", "its_anions": [{"atom": "O", "its_metals_(and_how_many_O_each_has)": "Ga at 1.79 Å (4 O), Ga at 1.88 Å (5 O), In at 2.23 Å (6 O)", "Bader_charge_e": -1.31}], "from_the_chosen_site_Å": 3.68, "film's_change": {"furthest_move": "O by 1.10 Å", "move_over_0.5_Å": "3 O, 2 Zn and 1 Ga", "bonds_broken": "2 Ga–O and 2 Zn–O", "bonds_made": "3 Zn–O"}, "atoms_within_3.5_Å_xyz": "O 0.00 0.00 0.00; Ga 0.01 1.76 0.30; Ga -0.42 -0.59 -1.74; In -0.94 -1.63 1.20; O -1.41 -1.98 -0.80; O 0.20 0.90 -2.65; O 1.25 2.17 1.62; O 1.07 -2.77 0.62; O 1.22 -1.53 -2.34; O -1.51 2.45 1.15; O -2.37 -0.26 1.98; O 0.23 -1.13 2.91; Zn 1.88 -1.74 2.00; O 0.46 3.10 -0.93; Zn 2.26 -2.39 -0.88; Zn 2.04 0.26 -2.82", "its_own_atoms'_wavenumbers_cm⁻¹": [724, 482, 254], "highest_filled_Kohn–Sham_level,_where_it's_over_the_valence_edge_and_lies_at_the_defect,_from_the_conduction_edge_eV": {"r²SCAN": -0.93, "HSE06": -2.03, "DD-PBE0": -3.01, "HISS": -2.96, "HSE06, relaxed": -2.09}, "formation_energy_eV": {"r²SCAN": -1.36, "HSE06": -1.49, "DD-PBE0": -2.36, "HISS": -2.52, "HSE06, relaxed": -1.55}, "of_which_the_images'_correction_in_r²SCAN_eV": 0.41, "to_add_for_a_free_energy_eV": {"against": "0.2 bar of O₂"}}], "between_the_charges'_forms_in_r²SCAN_Å": {"0 and −1": 2.4, "0 and −2": 2.4, "−1 and −2": 0.1}, "levels_from_the_conduction_edge_eV": {"(0/−2)": {"r²SCAN": -0.93, "HSE06": -1.04, "DD-PBE0": -1.47, "HISS": -1.5, "HSE06, relaxed": -1.07}, "(0/−1)": {"r²SCAN": -0.78, "HSE06": -0.63, "DD-PBE0": -1.07, "HISS": -1.15, "HSE06, relaxed": -0.68}, "(−1/−2)": {"r²SCAN": -1.07, "HSE06": -1.46, "DD-PBE0": -1.88, "HISS": -1.86, "HSE06, relaxed": -1.46}}, "those_levels_over_the_valence_edge_eV": {"(0/−2)": {"r²SCAN": 0.59, "HSE06": 1.58, "DD-PBE0": 2.14, "HISS": 2.06, "HSE06, relaxed": 1.6}, "(0/−1)": {"r²SCAN": 0.74, "HSE06": 2.0, "DD-PBE0": 2.54, "HISS": 2.42, "HSE06, relaxed": 1.99}, "(−1/−2)": {"r²SCAN": 0.44, "HSE06": 1.16, "DD-PBE0": 1.73, "HISS": 1.71, "HSE06, relaxed": 1.21}}, "correlation_energy_U,_the_second_electron's_level_less_the_first's_eV": {"r²SCAN": -0.29, "HSE06": -0.84, "DD-PBE0": -0.81, "HISS": -0.71, "HSE06, relaxed": -0.78}, "stablest_of_these_charges_at_the_conduction_edge,_before_any_hop": {"r²SCAN": "−2", "HSE06": "−2", "DD-PBE0": "−2", "HISS": "−2", "HSE06, relaxed": "−2"}, "those_methods_agree_on_it": true, "note_on_the_runs": "A run of rough relaxations has up to four, with the time of all and the steps of the longest.", "run_times": ["rough r²SCAN relaxations of a search, in our DFT code, 35 runs (168 to 169 atoms): 160 to 1,518 s each on 4 vCPUs (AMD EPYC, Intel Xeon).", "relaxations with a learned potential, and not DFT, 2 runs (169 atoms): 5 to 6 s each on one shared H100.", "r²SCAN relaxation and single point, in our DFT code, 5 runs (168 to 169 atoms): 170 to 554 s each on 8 vCPUs (AMD EPYC, Intel Xeon).", "single points in HSE06, DD-PBE0, HISS, with the search for lower states, in our DFT code, 3 runs (169 atoms): 50 to 102 s each on one H100.", "HSE06 relaxation and single point, in our DFT code, 4 runs (169 atoms): 22 to 53 s each on one H100.", "r²SCAN force constants by finite differences, in our DFT code, 3 runs (168 to 169 atoms): 168 to 504 s each on 8 vCPUs (AMD EPYC).", "the molecule O₂ in each method, in our DFT code (2 atoms): 69 s on one H200.", "rough r²SCAN relaxations of a search, in our DFT code (168 atoms): 43 s on 8 vCPUs (AMD EPYC).", "r²SCAN relaxation and single point, in our DFT code (168 atoms): 14 s on one H100.", "single points in HSE06, DD-PBE0, HISS, with the search for lower states, in our DFT code (168 atoms): 38 s on one H200.", "HSE06 relaxation and single point, in our DFT code (168 atoms): 26 s on one H200.", "single points in r²SCAN, HSE06, DD-PBE0, HISS, with the search for lower states, in our DFT code (168 atoms): 129 s on one H100.", "single points in HSE06, with the search for lower states, in our DFT code (168 atoms): 36 s on one H200."]}